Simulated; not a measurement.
{"series": "Core levels of the products of the adsorption of compounds of W on bare AlN(10-10)", "what_changes": "the ligands", "about": "These values are gathered from the members' own records, and the series may have further members that aren't given here. A pair of members is compared in the methods that have both. The methods disagree on it if two put it in opposite orders, each by more than any stated margin, and it's otherwise too close to tell if one is within that margin. Signs are counted likewise. A percentage is null where the mean size is within the margin. Agreement between methods doesn't show that they're right.", "quantities": [{"quantity": "W 4f7/2 binding energy from the clean face's vacuum level, in eV", "methods_and_checks": ["Plane-wave PAW DFT in VASP 6.6.1, as the difference of total energies with and without a core hole, corrected on a surface for the hole's periodic images. Each functional takes the same structure, which r²SCAN+rVV10 in our DFT code relaxed, mostly from a learned potential's proposal. Each element's binding energies are tied to one measured line, so the functionals' agreement on their size shows little, and it's their changes between members that test them. The runs have a frozen core, and on our test molecules r²SCAN's 2p shifts of Al, Si, P and S were on average 6 to 7% larger than all-electron PySCF's, by up to 0.6 eV, and some metals' were off by as large a share or more. A small shift whose initial- and final-state parts nearly cancel can be off by a larger one. A member with unlike atoms of an element gives the sort that its note names. Unless the quantity names an element, that atom can be of another element from one member to the next, as the one that binds comes first. Outside metals each face has its own zero, its vacuum level, so a change of binding energy between faces includes that of their potentials, and spectra wouldn't show it as it stands. Members can differ in their site and coverage, and their own records have the known errors."], "members": [{"member": "WF6", "note": "4f7/2 of W in F4W, bonded to 4 F, and to 2 N of the surface; its own record has a doubt; its sort is unchecked against measurements. Its energy was slow to settle, probably as electrons drifted into a level that the hole pulls down, so every functional's value may include some or all of that transfer.", "r²SCAN": 40.08, "HSE06": 40.33, "PBEsol": 39.71}, {"member": "W(CO)6", "note": "4f7/2 of W in C6O5W, bonded to 6 C, and to Al of the surface; its sort is unchecked against measurements", "r²SCAN": 36.67, "HSE06": 36.47, "PBEsol": 36.59}, {"member": "W(NtBu)2(NMe2)2", "note": "4f7/2 of W in C10H24N3W, bonded to 3 N, and to 3 N and Al of the surface; its own record has a doubt; its sort is unchecked against measurements. Its energy was slow to settle, probably as electrons drifted into a level that the hole pulls down, so every functional's value may include some or all of that transfer.", "HSE06": 39.15, "PBEsol": 38.68}]}, {"quantity": "shift of the named atom's line from the free molecule's, in eV", "methods_and_checks": ["Plane-wave PAW DFT in VASP 6.6.1, as the difference of total energies with and without a core hole, corrected on a surface for the hole's periodic images. Each functional takes the same structure, which r²SCAN+rVV10 in our DFT code relaxed, mostly from a learned potential's proposal. Each element's binding energies are tied to one measured line, so the functionals' agreement on their size shows little, and it's their changes between members that test them. The runs have a frozen core, and on our test molecules r²SCAN's 2p shifts of Al, Si, P and S were on average 6 to 7% larger than all-electron PySCF's, by up to 0.6 eV, and some metals' were off by as large a share or more. A small shift whose initial- and final-state parts nearly cancel can be off by a larger one. A member with unlike atoms of an element gives the sort that its note names. Unless the quantity names an element, that atom can be of another element from one member to the next, as the one that binds comes first. Outside metals each face has its own zero, its vacuum level, so a change of binding energy between faces includes that of their potentials, and spectra wouldn't show it as it stands. Members can differ in their site and coverage, and their own records have the known errors."], "members": [{"member": "WF6", "note": "4f7/2 of W in F4W, bonded to 4 F, and to 2 N of the surface; counted from free WF6's W bonded to 6 F; its own record has a doubt; its sort is unchecked against measurements. Its energy was slow to settle, probably as electrons drifted into a level that the hole pulls down, so every functional's value may include some or all of that transfer.", "r²SCAN": -5.79, "HSE06": -6.11, "PBEsol": -5.47}, {"member": "W(NtBu)2(NMe2)2", "note": "4f7/2 of W in C10H24N3W, bonded to 3 N, and to 3 N and Al of the surface; counted from free W(NtBu)2(NMe2)2's W bonded to 4 N; its own record has a doubt; its sort is unchecked against measurements. Its energy was slow to settle, probably as electrons drifted into a level that the hole pulls down, so every functional's value may include some or all of that transfer.", "PBEsol": 0.81}]}, {"quantity": "shift from the substrate's own line, of a surface atom that the species has changed, in eV", "methods_and_checks": ["Plane-wave PAW DFT in VASP 6.6.1, as the difference of total energies with and without a core hole, corrected on a surface for the hole's periodic images. Each functional takes the same structure, which r²SCAN+rVV10 in our DFT code relaxed, mostly from a learned potential's proposal. Each element's binding energies are tied to one measured line, so the functionals' agreement on their size shows little, and it's their changes between members that test them. The runs have a frozen core, and on our test molecules r²SCAN's 2p shifts of Al, Si, P and S were on average 6 to 7% larger than all-electron PySCF's, by up to 0.6 eV, and some metals' were off by as large a share or more. A small shift whose initial- and final-state parts nearly cancel can be off by a larger one. A member with unlike atoms of an element gives the sort that its note names. Unless the quantity names an element, that atom can be of another element from one member to the next, as the one that binds comes first. Outside metals each face has its own zero, its vacuum level, so a change of binding energy between faces includes that of their potentials, and spectra wouldn't show it as it stands. Members can differ in their site and coverage, and their own records have the known errors."], "members": [{"member": "WF6", "note": "2p3/2 of surface Al bonded to 3 N, and to F of the species; the mean of 2 at 0.60 and 2 at 0.98 in r²SCAN; its sort is unchecked against measurements", "r²SCAN": 0.79, "HSE06": 0.82, "PBEsol": 0.75}, {"member": "W(CO)6", "note": "2p3/2 of surface Al bonded to 3 N, and to O of the species; its sort is unchecked against measurements", "r²SCAN": 0.62, "HSE06": 0.63, "PBEsol": 0.59}, {"member": "W(NtBu)2(NMe2)2", "note": "2p3/2 of surface Al bonded to 3 N, and to N of the species; its sort is unchecked against measurements", "r²SCAN": 0.1, "HSE06": 0.13, "PBEsol": 0.11}], "agreement": {"margin": 0.1, "all methods": {"on_each_member's_sign": {"agree": 2, "disagree": 0, "too_close_to_tell": 1}, "on_each_pair's_order": {"agree": 3, "disagree": 0}}, "HSE06 against r²SCAN": {"on_each_member's_sign": {"agree": 2, "disagree": 0, "too_close_to_tell": 1}, "on_each_pair's_order": {"agree": 3, "disagree": 0}, "mean_difference": 0.0233, "mean_absolute_difference_as_percent_of_the_mean_size": 4.6, "mean_absolute_difference_in_changes_between_members_as_percent_of_their_mean_size": 2.9}, "PBEsol against r²SCAN": {"on_each_member's_sign": {"agree": 2, "disagree": 0, "too_close_to_tell": 1}, "on_each_pair's_order": {"agree": 3, "disagree": 0}, "mean_difference": -0.02, "mean_absolute_difference_as_percent_of_the_mean_size": 5.3, "mean_absolute_difference_in_changes_between_members_as_percent_of_their_mean_size": 7.2}}}, {"quantity": "C 1s binding energy from the clean face's vacuum level, in eV", "methods_and_checks": ["Plane-wave PAW DFT in VASP 6.6.1, as the difference of total energies with and without a core hole, corrected on a surface for the hole's periodic images. Each functional takes the same structure, which r²SCAN+rVV10 in our DFT code relaxed, mostly from a learned potential's proposal. Each element's binding energies are tied to one measured line, so the functionals' agreement on their size shows little, and it's their changes between members that test them. The runs have a frozen core, and on our test molecules r²SCAN's 2p shifts of Al, Si, P and S were on average 6 to 7% larger than all-electron PySCF's, by up to 0.6 eV, and some metals' were off by as large a share or more. A small shift whose initial- and final-state parts nearly cancel can be off by a larger one. A member with unlike atoms of an element gives the sort that its note names. Unless the quantity names an element, that atom can be of another element from one member to the next, as the one that binds comes first. Outside metals each face has its own zero, its vacuum level, so a change of binding energy between faces includes that of their potentials, and spectra wouldn't show it as it stands. Members can differ in their site and coverage, and their own records have the known errors."], "members": [{"member": "W(CO)6", "note": "1s of C in C6O5W, bonded to O and W, and to N of the surface; its own record has a doubt; its sort is unchecked against measurements. Its energy was slow to settle, probably as electrons drifted into a level that the hole pulls down, so every functional's value may include some or all of that transfer.", "r²SCAN": 291.71, "HSE06": 292.02, "PBEsol": 291.74}, {"member": "W(NtBu)2(NMe2)2", "note": "1s of C in C2H6N, bonded to 3 H and N; the mean of 1 at 289.82 and 1 at 290.54 in r²SCAN; its sort is unchecked against measurements", "r²SCAN": 290.18, "HSE06": 290.16, "PBEsol": 290.16}], "agreement": {"margin": 0.1, "all methods": {"on_each_member's_sign": {"agree": 2, "disagree": 0}, "on_each_pair's_order": {"agree": 1, "disagree": 0}}, "HSE06 against r²SCAN": {"on_each_member's_sign": {"agree": 2, "disagree": 0}, "on_each_pair's_order": {"agree": 1, "disagree": 0}, "mean_difference": 0.145, "mean_absolute_difference_as_percent_of_the_mean_size": 0.1, "mean_absolute_difference_in_changes_between_members_as_percent_of_their_mean_size": 21.6}, "PBEsol against r²SCAN": {"on_each_member's_sign": {"agree": 2, "disagree": 0}, "on_each_pair's_order": {"agree": 1, "disagree": 0}, "mean_difference": 0.005, "mean_absolute_difference_as_percent_of_the_mean_size": 0.0, "mean_absolute_difference_in_changes_between_members_as_percent_of_their_mean_size": 3.3}}}]}